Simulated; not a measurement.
{"formula": "HfTiO4", "space_group": "P-1", "property": "band gap", "method": {"name": "HSE06, without phonons or spin–orbit coupling, but for the values that name the coupling", "program": "dft"}, "notes": ["HSE06's band edges were sought on its k-mesh, at points where the ground state's bands lie at or near their edges, and where its own levels pointed to a narrower gap. So a place that symmetry doesn't fix is usually taken from those bands, and is only rough.", "The change that spin–orbit coupling makes to the gap is from HSE06 made self-consistent with it.", "Coordinates of k are in the reciprocal axes of the conventional cell."], "values": {"band_gap_eV": 4.92, "gap_type": "indirect", "valence_top_at": "near k = (0.07, 0.22, 0.07)", "conduction_bottom_at": "near k = (0.18, 0.31, −0.45)", "least_direct_gap_eV": 5.04, "least_direct_gap_at": "near k = (0.1, 0.21, 0.09)", "band_gap_with_spin_orbit_eV": 4.91, "least_direct_gap_with_spin_orbit_eV": 5.04}, "measured": ["Measured on HfTiO4 (orthorhombic, Pbcn): optical gap 3.42 eV (nanostructure, nanocrystalline sputtered film, allowed indirect transition, optical transmission)."], "structure": {"cell": {"a": 4.88, "b": 5.021, "c": 5.354, "alpha": 94.65, "beta": 92.22, "gamma": 94.22}, "sites": [["Hf", "2i", 0.0248, 0.2801, 0.2184], ["Ti", "2i", 0.473, 0.2427, 0.6911], ["O", "2i", 0.218, 0.0831, 0.8826], ["O", "2i", 0.2474, 0.5915, 0.0779], ["O", "2i", 0.2557, 0.524, 0.5628], ["O", "2i", 0.291, 0.0434, 0.3849]], "relaxed_in": "r²SCAN", "starting_structure": "an ordered model of a disordered alloy, made by putting other elements into a structure from the Materials Project or the Crystallography Open Database and relaxing it with the learned potential PET-OMat"}, "ground_state": {"method": "r²SCAN", "program": "dft", "energy_above_hull_meV_per_atom": 16, "band_gap_eV": 3.64, "band_gap_with_spin_orbit_eV": 3.64, "magnetic_order": "none"}, "notes_on_the_results": {"on_the_method": {"known_error": "In our tests on 35 oxides of early transition metals to which it gave over 4 eV, HSE06's gap was always wider than the measured one, mostly an edge of absorption, by 1.0 eV on average."}}, "run_times": {"this_property": ["HSE06 single point with band energies, 2 runs (12 atoms): 15 s (48 k-points, bands at 8 k-points) and 22 s (36 k-points, bands at 3 k-points) on 16 vCPUs.", "HSE06+SOC single point with band energies (12 atoms, 36 k-points, bands at 3 k-points): 1.7 min on 16 vCPUs (Intel Xeon).", "Together these used 38 vCPU-minutes."]}}